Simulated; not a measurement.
{"formula": "TiGe2O6", "space_group": "C2/c", "property": "point defect", "of": {"defect": "V on Ti's site"}, "method": {"name": "r²SCAN supercell at one k-point, searched from several starting structures in PBEsol, relaxed in VASP, given its energies by single points in our DFT code, corrected for its size, and set against HSE06's band edges", "program": "VASP 6.6.1 for the supercells' structures, with our DFT code for their energies, our DFT code for the band edges and the permittivity, and pydefect 0.10.1 for the correction", "known_error": "Twenty-nine levels of Ti to Cu, nearly all in tetrahedral semiconductors, were 0.2 eV from measured ones on average, but both in gaps of over 3.5 eV were 0.8 too high; formation energies were 0.5 eV off for Schottky and Frenkel pairs, nearly all in halides, and a like calculation of neutral oxygen vacancies was 0.8 eV off. All those tests but the oxygen vacancies' had VASP's energies for the supercells, and not our DFT code's. The cells weren't relaxed again in our DFT code, which would usually change the energies only slightly. A capture's relaxation and emission peak are more sensitive to that."}, "notes": ["Charges from +1 to −3 were calculated, in a supercell of 72 atoms whose images lie 10.0 Å apart. There, at one mean-value k-point, away from Γ, VASP relaxed 27 defect structures with PBEsol, and then, with r²SCAN, the best at each charge that the defect held. A relaxation stops, often at its first step in the second functional, once it is predicted to gain under 4 meV more in the first or 8 meV in the second, and that gain is counted. One that runs out of steps may have up to 50 meV left. The size correction (after Kumagai and Oba) uses a static permittivity of 9.3 to 13.0 by axis.", "The remaining notes are on the crystal's structure and ground state.", "In a wide-gap oxide of Ti, V, Nb, Ta, Mo or W, the gap in r²SCAN is typically 0 to 15% below the measured edge of absorption, by our tests."], "caution": "Some of these results are doubtful; see the notes after them.", "structure": {"cell": {"a": 9.968, "b": 8.89, "c": 5.554, "beta": 109.84}, "sites": [["Ti", "4e", 0, 0.1019, 0.25], ["Ge", "8f", 0.2049, 0.4139, 0.2571], ["O", "8f", 0.1075, 0.0681, 0.6252], ["O", "8f", 0.1346, 0.4768, 0.9442], ["O", "8f", 0.1418, 0.23, 0.2448]], "relaxed_in": "r²SCAN", "starting_structure": "a calculated one from the Alexandria database"}, "values": {"host_band_gap_eV": 5.13, "stable_charges": [1, 0, -1], "further_charges_may_be_stable": true, "transition_levels": [{"charges": "+1/0", "above_valence_band_eV": 2.81, "below_conduction_band_eV": 2.32}, {"charges": "0/-1", "above_valence_band_eV": 3.65, "below_conduction_band_eV": 1.48}], "formation_energy_with_fermi_level_at_valence_band_top_eV": {"+1": -2.23, "0": 0.57, "-1": 4.22, "-2": 9.71}, "formation_energy_with_fermi_level_in_mid_gap_eV": 0.33, "growth_for_these_energies": {"favours_the_defect": "most", "chemical_potentials_from_elements_at_0_K_eV": {"V": -3.98, "Ti": -6.08}, "in_equilibrium_with": ["the phases into which the crystal would decompose, in its place", "solid TiO₂ from the Materials Project", "solid V₉O₁₇", "solid V₆O₁₃ from the Materials Project"]}, "unpaired_electrons": {"+1": 0, "0": 1, "-1": 2}, "capture_of_a_carrier": {"charge_before": 0, "captures": "hole", "zero_phonon_line_eV": 2.81, "relaxation_energy_eV": 1.13, "mean_phonon_energy_meV": 63, "huang_rhys_factor": null, "classical_barrier_to_nonradiative_capture_eV": 0.62, "emission_peak_if_radiative_eV": 1.67, "emission_width_at_300_K_eV": 0.69}}, "ground_state": {"method": "r²SCAN", "program": "our DFT code", "energy_above_hull_meV_per_atom": 51, "magnetic_order": "none"}, "notes_on_the_results": {"notes": ["Aligned by the mean electrostatic potential, HSE06's valence-band top lies 0.80 eV below r²SCAN's, and its conduction-band bottom 0.53 eV above r²SCAN's, whose gap is 3.80 eV with the supercell's settings. Unless it is said below, a deep level stays put while those edges move, so its depth changes by that edge's shift.", "The formation energies and levels are from single points in our DFT code with r²SCAN, at the same k-point, on the structures that VASP relaxed: the perfect cell's and the defect's at charges of +1, 0, −1 and −2. The elements' energies are our DFT code's too, as the chemical potentials are. The structures, the spins, the orbitals that decide which states count and the relaxation that follows a capture are VASP's. So are r²SCAN's own gap and band edges above, and the energy by which the perfect crystal traps a carrier, which therefore compares only roughly with the energies here. Any other structure's energy is VASP's, plus the two codes' difference at the nearest of those charges.", "At a charge of +1, it has 6 O at 1.75 to 2.04 Å, where Ti had 6 O at 1.82 to 2.10 Å. At a charge of 0, with one unpaired electron and 86% of the atoms' spin on one V, it has 6 O at 1.75 to 2.07 Å, where Ti had 6 O at 1.82 to 2.10 Å. At a charge of −1, with two unpaired electrons and 92% of the atoms' spin on one V, it has 6 O at 1.89 to 2.12 Å, where Ti had 6 O at 1.82 to 2.10 Å.", "These energies put the crystal 51 meV per atom above its competing phases of other formulas, so it is taken as level with them, which narrows the chemical potentials' range or fixes them.", "At a charge of 0 the defect can capture a hole from the valence-band top, which frees 2.81 eV. The atoms then move, by 6.5 amu^½ Å in mass-weighted distance, and give 1.13 eV to phonons, so the emission peaks at 1.67 eV. Of that relaxation, 0.35 eV is the correction for the cell's size, mostly for the ions' polarisation beyond it. The motion and its forces are only those within the cell. By the forces that set off that motion, the phonons' mean energy is 63 meV, and so the Huang–Rhys factor is 18. That makes the band 0.63 eV wide at half its height in the cold, and 0.69 eV at 300 K. The two states' parabolas cross 0.62 eV up, which is the classical barrier to capture without light. Any error in HSE06's gap passes into these energies. Stiff modes rule the phonons' mean energy, and far softer ones the atoms' motion, so that Huang–Rhys factor can't be trusted. This isn't the light of a transition within V's own d or f shells, which wasn't calculated. The hole is taken from its band's edge, though by this method it first traps itself in this crystal, by 0.80 eV, which would lower the zero-phonon line by as much. In our tests in GaN, this method's emission peaks were 0.15 to 0.9 eV too low.", "At a charge of −2 at least one starting structure didn't settle, or rearranged the whole cell, and is left out. Where V has a partly filled d or f shell, its levels are less sure, since r²SCAN misplaces such a shell. At a charge of −2 a state with one unpaired electron lay lowest in PBEsol, but had some of its charge in a band. So the one that was kept, with three unpaired electrons, may be an excited state, and that charge more stable than it seems.", "O₂ is taken as no richer than at 1000 K and 1 bar, and all else is at 0 K. With the Fermi level less than 2.23 eV above the valence-band top, or less than 0.91 eV below the conduction-band bottom, its energy is below zero, so it would form until it had pushed the Fermi level back. No growth is in equilibrium with so unstable a crystal. Its own atoms' chemical potentials are on average 0.05 eV higher than those that are used, and one element's may be many times that, which would shift the formation energies, but not the levels.", "At a charge of −2, where it isn't stable, the last carriers may be the band's own, which only so small a cell holds near the defect. Only the nearest neighbours are listed, so longer bonds may be left out. In such a compound of Ti, HSE06's gap may be too wide as well as too narrow, and the levels' depths err with it. The edges' error also passes into the formation energies of charged states, and of those with a shallow or localised carrier."]}, "run_times": {"this_property": ["Our DFT code, r²SCAN single point, 6 runs: from 8 s (18 atoms, 36 k-points) to 2.0 min (72 atoms, 1 k-point, spin-polarised, charged cell) on 4 vCPUs, summing to 6.5 min.", "Our DFT code, HSE06 single point with band energies (18 atoms, 30 k-points, bands at 3 k-points): 69 s on 16 vCPUs (AMD EPYC).", "Our DFT code, r²SCAN single point with band energies (18 atoms, 90 k-points, bands at 4 k-points): 14 s on 4 vCPUs (AMD EPYC).", "Our DFT code, r²SCAN DFPT Γ-point phonons, permittivity and Born charges with their ground state (18 atoms, 36 k-points, further k-points of its own for the field's response): 34 s on 16 vCPUs (AMD EPYC).", "pydefect, finite-size charge corrections, 30 runs: 1 to 3 s each on 4 vCPUs, summing to 61 s.", "Its runs, timed or not, include those on the perfect crystal, and any on an element, but not those behind its hull of competing phases."]}}